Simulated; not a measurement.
{"series": "Be in place of Al at the dislocations of AlP", "what_changes": "the dislocation", "about": "These values are gathered from the members' own records, and the series may have further members that aren't given here. A pair of members is compared in the methods that have both. The methods disagree on it if two put it in opposite orders, each by more than any stated margin, and it's otherwise too close to tell if one is within that margin. Signs are counted likewise. A percentage is null where the mean size is within the margin. Agreement between methods doesn't show that they're right.", "quantities": [{"quantity": "the binding energy at the best place found, with the Fermi level at mid-gap unless a note says otherwise, in eV (positive for attraction)", "methods_and_checks": ["Plane-wave PAW DFT, on periodic arrays of dislocations 1 to 4 nm apart. r²SCAN relaxed the structures, and the other methods are single points. This kind of calculation missed its small check against measurements. In Si, r²SCAN binds neutral O 44% and neutral B 90% more strongly than measured, and neutral Au 53% more weakly, though measurements average over sites. A weaker check of sites, mostly against images of nitride alloys, passed with 9 of 10: in eight cases in GaN, AlN and diamond (four from one experiment) r²SCAN puts the solute on the observed side of the core, as its size alone would, and in GaN it picks the dislocation that gathers more Al, but not the one that gathers more Mg. Binding energies in other hosts, and the charge levels, are unchecked."], "members": [{"member": "30° Shockley partial (Al core)", "note": "Its charge is +1 at the core and −1 in the perfect crystal. Its Fermi level is 55% of the way up the gap. In HSE06 the clean cell would itself take up charge at that Fermi level, so the neutral line isn't the true reference there. Its record lists other doubts.", "r²SCAN": 1.13, "HSE06": 1.22, "dielectric-dependent r²SCAN hybrid": 1.22}, {"member": "30° Shockley partial (P core)", "note": "Its charge is −1 at the core and −1 in the perfect crystal. In r²SCAN the clean cell would itself take up charge at that Fermi level, so the neutral line isn't the true reference there. Its record lists other doubts."}]}]}